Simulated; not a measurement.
{"formula": "TmNi4As2", "space_group": "P4_2/mnm", "property": "relaxed structure and formation energy", "method": {"name": "r²SCAN", "program": "our DFT code", "known_error": "On compounds of trivalent lanthanides with 4f in the core in our tests, it missed measured volumes by 1.5% and five formation enthalpies by 0.1 eV per atom on average. Its competing phases and elements may have used one too. Put on one zero, their energies agreed within 0.13 meV per atom in nine of ten, but about one magnetic run in fifty ended in another state."}, "notes": ["A learned potential took the relaxation's first steps, and DFT finished it. No distortion of lower symmetry was looked for, except any that an order of spins or orbitals brings, so the crystal may be unstable against one.", "The hull is built from a list of measured and predicted phases of these elements, in the same method. Most of those were relaxed by a learned potential and then loosely by DFT, which in a few left the potential's cell as it was.", "The states at the Fermi level are averaged over about 0.1 eV.", "Our list of phases has no other structure of this formula, so none was compared.", "Tm is calculated as trivalent, with its 4f electrons held in the core, so their moment and levels are left out. Its PAW file is pslibrary's, regenerated with an added f projector that was set by agreement with VASP.", "Holding 4f in the core leaves false steps in formation energy from one lanthanide to the next. The energy above the hull mostly cancels these steps. A frozen 4f shell overstates the lanthanides' contraction."], "values": {"formation_energy_eV_per_atom": -0.655, "energy_above_hull_meV_per_atom": 0, "band_gap_eV": 0.0, "states_at_fermi_level_per_eV_per_atom": 0.67, "unenhanced_sommerfeld_coefficient_mJ_per_K2_per_mol_of_atoms": 1.57, "density_g_per_cm3": 9.65, "volume_Å3_per_atom": 13.61, "magnetic_order_without_4f_moments": "none", "dimensions_of_bonding": 3, "is_polar": false, "nearest_neighbours_Å": {"Ni–As": 2.37, "Tm–As": 2.85}, "neighbours": {"Tm": "6 As (2 at 2.85 and 4 at 2.89 Å) and 12 Ni (4 at 3.15 and 8 at 3.16 Å) [TmAs₆ octahedron, angles 80 to 100°]", "Ni": "3 As at 2.37 Å, 6 Ni (1 at 2.55, 4 at 2.59 and 1 at 2.60 Å) and 3 Tm (1 at 3.15 and 2 at 3.16 Å)", "As": "6 Ni at 2.37 Å and 3 Tm (1 at 2.85 and 2 at 2.89 Å)"}, "shortest_distances_of_other_pairs_Å": {"Tm–Tm": 3.72}, "lowest_mixture_of_other_formulas": [{"formula": "Tm6Ni20As13", "space_group": "P-6", "share_of_atoms": 0.796, "formation_energy_eV_per_atom": -0.727, "structure_is_by_analogy": true}, {"formula": "Ni", "share_of_atoms": 0.163}, {"formula": "TmAs", "space_group": "Fm-3m", "share_of_atoms": 0.041, "formation_energy_eV_per_atom": -1.789, "structure_is_from": "the Materials Project"}], "energy_above_that_mixture_meV_per_atom": -3}, "structure": {"cell": {"a": 7.155, "c": 3.723}, "sites": [["Tm", "2a", 0, 0, 0], ["Ni", "8i", 0.1546, 0.588, 0], ["As", "4f", 0.2821, 0.2821, 0]], "relaxed_in": "r²SCAN", "before_relaxation": {"source": "a calculated one from the Materials Project", "space_group": "P4_2/mnm", "cell": {"a": 7.164, "c": 3.719}, "sites": [["Tm", "2a", 0, 0, 0], ["Ni", "8i", 0.1547, 0.5875, 0], ["As", "4f", 0.2818, 0.2818, 0]]}}, "notes_on_the_results": {"notes": ["Through its 6 As, Tm shares edges with 2 Tm and 12 Ni, and corners with 8 Tm (Tm–As–Tm 140°) and 12 Ni. Through its 3 As, Ni shares edges with 3 Tm and 1 Ni, and corners with 3 Tm and 13 Ni (Ni–As–Ni 66 to 148°).", "The formation energy is relative to hcp Tm (taken without spin, though weak 5d moments would lower that metal by about 25 meV per atom in r²SCAN with 4f frozen), ferromagnetic fcc Ni and black As (not its usual form).", "The relaxed crystal is itself among the listed phases, one from the Materials Project, and the Materials Project or the COD lists a sample in its space group.", "No lower state came from starting with parallel or opposed spins."]}, "run_times": {"relaxation_and_ground_state": ["The learned potential PET-OMat, first guess at the structure, which DFT may not use (14 atoms): 8 s on 4 vCPUs (AMD EPYC).", "Our DFT code, r²SCAN single point, 12 runs (14 atoms): from 14 s (160 k-points, light settings) to 60 s (160 k-points, spin-polarised, light settings) on 4 vCPUs (AMD EPYC), summing to 5.9 min.", "Our DFT code, r²SCAN single point (28 atoms, 96 k-points, spin-polarised, light settings): 49 s on 16 vCPUs (Intel Xeon).", "Our DFT code, r²SCAN relaxation (14 atoms, 192 k-points, 6 steps): 14 s on 16 vCPUs (AMD EPYC).", "Our DFT code, r²SCAN single point with band energies (14 atoms, 224 k-points, bands at 138 k-points): 14 s on 16 vCPUs (AMD EPYC).", "Together these used 45 vCPU-minutes."]}}